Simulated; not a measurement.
{"material": "amorphous Sc₀.₇Mg₀.₃O₁.₃₅ on SiGe₃", "family": "amorphous insulators on silicon, germanium and other cubic channels", "design": {"channel": "SiGe3", "host": "Sc", "guest": "Mg", "share": 0.3, "nitrogen": 0}, "what": "one periodic stack of amorphous Sc₀.₇Mg₀.₃O₁.₃₅ and SiGe₃(001), with two interfaces", "formula": "Mg17Sc40Ge64O93Si24", "method": "A stack is periodic, with two abrupt interfaces on SiGe₃(001), and has no native oxide, interlayer, hydrogen or fixed charge. The insulator has just enough extra anions to take the electrons of the faces' cut bonds. The channel is an unstrained, ordered cell of eight atoms, and not a random alloy. The insulator was melted and quenched between the faces by the learned potential PET-MAD, with every mass set to 25 u, under restraints that keep the channel whole, its back bonds free of anions, the anions apart and the film unpolarised. Then r²SCAN relaxed it for up to about eight steps at one k-point, with the channel's inner planes held, and lined up the two sides by the potentials at their atoms. The insulator's edges are medians over 6 cells of the glass alone, which PET-MAD quenched and r²SCAN relaxed. They are from PBE0 with 1/ε∞ of exact exchange, in one snapshot of PET-MAD's zero-point and 300 K vibrations. The channel's edges are HSE06's at r²SCAN's lattice, with the valence edge raised as spin–orbit coupling raises r²SCAN's. The code is our DFT code, but for the channel's lattice and spin–orbit shift and the glass's ε∞, which are VASP's.", "check_against_measurements": {"summary": "This method failed its check, against internal photoemission from one group on 12 channels and photoemission from seven groups on silicon. Between channels, a change in the insulator's conduction edge over the channel's valence edge was 0.68 eV off (root mean square), where 0.5 was allowed and predicting no change gives 0.70. A change of insulator was 0.69 eV off for electrons, against 0.64, and 0.87 for holes, against 0.92. Without silica, both were about twice as far off as predicting no change. Against internal photoemission, the conduction edges of insulators other than silica lay 0.5 eV too low on silicon, on average, and 0.5 eV too high on germanium. Barriers for holes were 0.7 eV too high on average, and Al₂O₃'s and HfO₂'s on silicon 0.9 to 2.3 eV too high. Nine of the alloy channels weren't compared, SiGe among them. The channel's gap, which the barrier for electrons subtracts, is unchecked, as are the density, the permittivity and the bonds.", "properties": {}}, "caveats": ["The potential feels no long-range field, and it sets where the ions near the interface end up, and so the interface's dipole. Melting eight pairs again in r²SCAN moved their mean barriers by up to 0.7 eV, and the standard errors leave that out.", "A stack has a gap if r²SCAN gives it over 0.3 eV at its one k-point. The others are averaged in, and the mean is unsound if they are the majority.", "By our own rule, a cell is partly crystallised if its cations' strongest Bragg peak is over half a perfect crystal's. Glassy ones have 0.15 to 0.4 of it, and some lie between.", "The hybrid's gaps of these glasses can miss those of real films by about 2 eV either way. Silica's is 9.9 eV against a measured 8.9 (Afanas'ev and Stesmans, 2000)."], "this_stack": {"electron_barrier_ev": 2.996, "hole_barrier_ev": 2.031, "r2scan_gap_at_one_k_point_ev": 0.225}, "mean_of_all_stacks": {"electron_barrier_ev": 2.431, "hole_barrier_ev": 2.596, "percent_with_a_gap": 90.0}, "partly_crystallised": false, "strongest_bragg_peak_of_the_cations": 0.21, "mean_atom_of_the_channel_faces": {"bonds_to_insulator_anions": 1.875, "bonds_to_insulator_cations": 0.062, "bonds_along_the_face": 0.125, "share_with_under_four_bonds": 0.0}, "largest_force_left_ev_angstrom": 0.134, "quench_ps": 13.8, "structure_from_learned_potential": {"lattice_angstrom": [[11.229, 0.0, 0.0], [0.0, 11.229, 0.0], [0.0, 0.0, 31.968]], "sites_fractional": [["Ge", 0.0144, 0.0118, 0.4367], ["Ge", 0.232, 0.2235, 0.4431], ["Ge", 0.0361, 0.5255, 0.4368], ["Ge", 0.2389, 0.7518, 0.4331], ["Ge", 0.5333, 0.0195, 0.4437], ["Ge", 0.7436, 0.2457, 0.4341], ["Ge", 0.5325, 0.5328, 0.4342], ["Ge", 0.6988, 0.7032, 0.4371], ["Ge", 0.3783, 0.1171, 0.3986], ["Ge", 0.3779, 0.6287, 0.3927], ["Ge", 0.8785, 0.1254, 0.3924], ["Ge", 0.8718, 0.6232, 0.397], ["Si", 0.1382, 0.3745, 0.3957], ["Si", 0.1233, 0.8812, 0.3902], ["Si", 0.6286, 0.3829, 0.3919], ["Si", 0.6309, 0.8758, 0.3962], ["Si", 0.2537, 0.0011, 0.3515], ["Si", 0.2538, 0.4991, 0.3516], ["Si", 0.7517, 0.9978, 0.3519], ["Si", 0.7543, 0.5001, 0.3506], ["Ge", 0.005, 0.2566, 0.352], ["Ge", 0.996, 0.7513, 0.3517], ["Ge", 0.4979, 0.2511, 0.3533], ["Ge", 0.503, 0.7586, 0.3513], ["Ge", 0.1264, 0.1236, 0.3074], ["Ge", 0.3736, 0.3764, 0.3074], ["Ge", 0.1264, 0.6236, 0.3074], ["Ge", 0.3736, 0.8764, 0.3074], ["Ge", 0.6264, 0.1236, 0.3074], ["Ge", 0.8736, 0.3764, 0.3074], ["Ge", 0.6264, 0.6236, 0.3074], ["Ge", 0.8736, 0.8764, 0.3074], ["Ge", 0.0014, 0.9986, 0.2625], ["Ge", 0.2486, 0.2514, 0.2625], ["Ge", 0.0014, 0.4986, 0.2625], ["Ge", 0.2486, 0.7514, 0.2625], ["Ge", 0.5014, 0.9986, 0.2625], ["Ge", 0.7486, 0.2514, 0.2625], ["Ge", 0.5014, 0.4986, 0.2625], ["Ge", 0.7486, 0.7514, 0.2625], ["Ge", 0.3736, 0.1236, 0.2186], ["Ge", 0.3736, 0.6236, 0.2186], ["Ge", 0.8736, 0.1236, 0.2186], ["Ge", 0.8736, 0.6236, 0.2186], ["Si", 0.1264, 0.3764, 0.2186], ["Si", 0.1264, 0.8764, 0.2186], ["Si", 0.6264, 0.3764, 0.2186], ["Si", 0.6264, 0.8764, 0.2186], ["Si", 0.2486, 0.9986, 0.1756], ["Si", 0.2486, 0.4986, 0.1756], ["Si", 0.7486, 0.9986, 0.1756], ["Si", 0.7486, 0.4986, 0.1756], ["Ge", 0.0014, 0.2514, 0.1756], ["Ge", 0.0014, 0.7514, 0.1756], ["Ge", 0.5014, 0.2514, 0.1756], ["Ge", 0.5014, 0.7514, 0.1756], ["Ge", 0.1264, 0.1236, 0.1317], ["Ge", 0.3736, 0.3764, 0.1317], ["Ge", 0.1264, 0.6236, 0.1317], ["Ge", 0.3736, 0.8764, 0.1317], ["Ge", 0.6264, 0.1236, 0.1317], ["Ge", 0.8736, 0.3764, 0.1317], ["Ge", 0.6264, 0.6236, 0.1317], ["Ge", 0.8736, 0.8764, 0.1317], ["Ge", 0.0057, 0.9977, 0.0838], ["Ge", 0.2486, 0.2522, 0.0836], ["Ge", 0.9984, 0.5018, 0.0874], ["Ge", 0.2523, 0.7511, 0.0849], ["Ge", 0.5001, 0.998, 0.0849], ["Ge", 0.7537, 0.247, 0.0866], ["Ge", 0.4987, 0.5027, 0.0834], ["Ge", 0.7455, 0.752, 0.0838], ["Ge", 0.3745, 0.1211, 0.0384], ["Ge", 0.3646, 0.6231, 0.0361], ["Ge", 0.8752, 0.1196, 0.0395], ["Ge", 0.8721, 0.6199, 0.0411], ["Si", 0.1237, 0.388, 0.0424], ["Si", 0.1391, 0.8805, 0.039], ["Si", 0.6369, 0.3784, 0.0441], ["Si", 0.6188, 0.8737, 0.0381], ["Si", 0.2751, 0.9829, 0.9905], ["Si", 0.2155, 0.5198, 0.9931], ["Si", 0.7293, 0.0131, 0.9979], ["Si", 0.77, 0.4759, 0.9975], ["Ge", 0.9873, 0.275, 0.9986], ["Ge", 0.0185, 0.7363, 0.0007], ["Ge", 0.5278, 0.241, 0.0004], ["Ge", 0.4808, 0.7595, 0.9881], ["O", 0.8707, 0.3819, 0.9774], ["Sc", 0.3052, 0.9521, 0.7275], ["Sc", 0.027, 0.9721, 0.7702], ["O", 0.4297, 0.8067, 0.8697], ["Sc", 0.796, 0.8376, 0.7226], ["O", 0.0507, 0.3178, 0.736], ["O", 0.9793, 0.1023, 0.6401], ["O", 0.1651, 0.5949, 0.7205], ["O", 0.0748, 0.2473, 0.5643], ["O", 0.5225, 0.3376, 0.6284], ["O", 0.7964, 0.2418, 0.7134], ["O", 0.1432, 0.6376, 0.4571], ["Mg", 0.0016, 0.6222, 0.6063], ["O", 0.4405, 0.4678, 0.8864], ["O", 0.1074, 0.7995, 0.6325], ["O", 0.2745, 0.4981, 0.5538], ["O", 0.9942, 0.0668, 0.7209], ["O", 0.3235, 0.2671, 0.5754], ["Sc", 0.1083, 0.8527, 0.5725], ["O", 0.4461, 0.3273, 0.7954], ["Sc", 0.5985, 0.0332, 0.8433], ["O", 0.6784, 0.7202, 0.6873], ["Sc", 0.7796, 0.5589, 0.6752], ["O", 0.4692, 0.0111, 0.7254], ["O", 0.1283, 0.5303, 0.638], ["O", 0.2318, 0.0516, 0.949], ["Mg", 0.8301, 0.8252, 0.8246], ["Mg", 0.6277, 0.143, 0.9236], ["O", 0.6956, 0.4319, 0.7941], ["Sc", 0.5453, 0.4361, 0.7558], ["Sc", 0.657, 0.3101, 0.6744], ["Sc", 0.4093, 0.3853, 0.5296], ["O", 0.251, 0.743, 0.55], ["O", 0.9679, 0.7875, 0.9514], ["O", 0.9706, 0.9692, 0.5603], ["O", 0.6402, 0.1262, 0.9856], ["O", 0.7211, 0.1513, 0.8703], ["Mg", 0.3017, 0.0201, 0.6205], ["O", 0.4291, 0.0577, 0.816], ["Mg", 0.0432, 0.2924, 0.8007], ["O", 0.9979, 0.2667, 0.8677], ["Sc", 0.8497, 0.8857, 0.5258], ["O", 0.298, 0.8449, 0.4699], ["Mg", 0.2212, 0.6829, 0.6653], ["O", 0.2059, 0.0052, 0.676], ["Sc", 0.0315, 0.9334, 0.6705], ["O", 0.0705, 0.1147, 0.8099], ["O", 0.9674, 0.7996, 0.8638], ["Mg", 0.6003, 0.779, 0.888], ["O", 0.5137, 0.0354, 0.8989], ["O", 0.1183, 0.621, 0.9753], ["O", 0.3315, 0.7769, 0.7156], ["Sc", 0.3883, 0.642, 0.5787], ["Mg", 0.0441, 0.6755, 0.9125], ["O", 0.4192, 0.1199, 0.6483], ["Sc", 0.4809, 0.1902, 0.5935], ["Sc", 0.9876, 0.6557, 0.7551], ["O", 0.9265, 0.5241, 0.7107], ["Sc", 0.6564, 0.4007, 0.5828], ["Sc", 0.3649, 0.9464, 0.9017], ["Sc", 0.7488, 0.7979, 0.6322], ["O", 0.2879, 0.2638, 0.492], ["O", 0.2747, 0.4467, 0.9566], ["O", 0.6996, 0.5321, 0.9595], ["Sc", 0.9219, 0.3774, 0.9072], ["Sc", 0.9007, 0.3961, 0.5329], ["O", 0.493, 0.9711, 0.4922], ["O", 0.2713, 0.1392, 0.7498], ["O", 0.033, 0.4835, 0.5665], ["O", 0.7549, 0.4032, 0.8794], ["O", 0.9871, 0.5273, 0.8882], ["Mg", 0.3662, 0.3398, 0.9234], ["O", 0.2247, 0.9932, 0.5616], ["Sc", 0.0968, 0.4511, 0.6951], ["Sc", 0.5697, 0.0269, 0.673], ["O", 0.7354, 0.79, 0.5682], ["Sc", 0.1255, 0.5973, 0.5274], ["Sc", 0.9052, 0.1235, 0.8466], ["Mg", 0.1434, 0.8206, 0.8426], ["Mg", 0.4799, 0.6896, 0.6908], ["Mg", 0.7033, 0.1848, 0.5212], ["O", 0.0099, 0.477, 0.4871], ["O", 0.8052, 0.2921, 0.481], ["O", 0.4449, 0.5707, 0.7356], ["Mg", 0.706, 0.2903, 0.8307], ["O", 0.6349, 0.1505, 0.7921], ["O", 0.6364, 0.1404, 0.456], ["O", 0.4657, 0.4692, 0.4775], ["O", 0.12, 0.6912, 0.7961], ["O", 0.6883, 0.4534, 0.7155], ["O", 0.7453, 0.4263, 0.6356], ["O", 0.1192, 0.117, 0.4602], ["Mg", 0.7873, 0.5367, 0.8329], ["O", 0.8615, 0.2513, 0.7976], ["O", 0.7626, 0.5053, 0.5427], ["O", 0.6695, 0.631, 0.8663], ["O", 0.3829, 0.6659, 0.6385], ["O", 0.8532, 0.9063, 0.6622], ["O", 0.716, 0.8921, 0.8643], ["O", 0.7661, 0.9659, 0.9527], ["Mg", 0.8314, 0.0963, 0.6741], ["Sc", 0.6582, 0.6518, 0.5393], ["O", 0.5621, 0.2783, 0.5437], ["Sc", 0.1384, 0.1816, 0.708], ["O", 0.8137, 0.2634, 0.5641], ["O", 0.8251, 0.7315, 0.7734], ["O", 0.7195, 0.9989, 0.7183], ["Sc", 0.8839, 0.9006, 0.9098], ["O", 0.5297, 0.529, 0.5628], ["O", 0.0415, 0.2575, 0.9474], ["Sc", 0.5956, 0.9227, 0.5661], ["Sc", 0.363, 0.6426, 0.8759], ["Sc", 0.2937, 0.6473, 0.7607], ["O", 0.3356, 0.5764, 0.8196], ["O", 0.6765, 0.1451, 0.6456], ["O", 0.9896, 0.8288, 0.7255], ["Sc", 0.6202, 0.5061, 0.9044], ["O", 0.5167, 0.2791, 0.9463], ["O", 0.7334, 0.7409, 0.4887], ["O", 0.9301, 0.9284, 0.4705], ["O", 0.1904, 0.6795, 0.8797], ["O", 0.4469, 0.018, 0.5722], ["O", 0.2173, 0.9764, 0.8682], ["O", 0.3691, 0.8818, 0.9697], ["O", 0.1695, 0.4034, 0.8157], ["O", 0.2009, 0.9221, 0.7827], ["O", 0.7297, 0.0151, 0.5365], ["O", 0.5087, 0.2882, 0.7155], ["O", 0.5208, 0.7053, 0.9386], ["Sc", 0.2502, 0.0708, 0.8155], ["Sc", 0.1704, 0.3867, 0.5959], ["O", 0.2081, 0.3116, 0.6665], ["O", 0.0116, 0.7185, 0.5486], ["O", 0.4968, 0.7713, 0.5477], ["Mg", 0.3886, 0.2855, 0.6697], ["Sc", 0.1279, 0.1524, 0.9037], ["Sc", 0.9431, 0.1381, 0.5825], ["Sc", 0.4651, 0.1622, 0.7643], ["Sc", 0.0932, 0.5494, 0.8351], ["Mg", 0.2135, 0.1646, 0.5402], ["O", 0.8528, 0.6559, 0.6309], ["O", 0.9757, 0.0414, 0.8961], ["O", 0.9406, 0.5138, 0.7978], ["O", 0.8634, 0.9877, 0.798], ["Sc", 0.7816, 0.1204, 0.7599], ["O", 0.597, 0.9011, 0.6292], ["Sc", 0.3586, 0.8892, 0.5278], ["Sc", 0.3355, 0.3892, 0.836], ["Sc", 0.8383, 0.3938, 0.7518], ["O", 0.2725, 0.2493, 0.8797]]}, "structure_after_r2scan": {"lattice_angstrom": [[11.229, 0.0, 0.0], [0.0, 11.229, 0.0], [0.0, 0.0, 31.968]], "sites_fractional": [["Ge", 0.015, 0.0071, 0.4434], ["Ge", 0.2291, 0.2225, 0.4446], ["Ge", 0.0266, 0.5197, 0.4386], ["Ge", 0.2294, 0.7449, 0.4358], ["Ge", 0.5258, 0.0116, 0.4469], ["Ge", 0.736, 0.2377, 0.4379], ["Ge", 0.5417, 0.5402, 0.4374], ["Ge", 0.7006, 0.7052, 0.4373], ["Ge", 0.3752, 0.115, 0.3996], ["Ge", 0.3757, 0.6242, 0.3959], ["Ge", 0.8775, 0.1204, 0.396], ["Ge", 0.8705, 0.6231, 0.3969], ["Si", 0.1319, 0.3719, 0.3969], ["Si", 0.1195, 0.8795, 0.3924], ["Si", 0.6249, 0.3795, 0.3947], ["Si", 0.6277, 0.8752, 0.397], ["Si", 0.2509, 0.9985, 0.3526], ["Si", 0.252, 0.4968, 0.3533], ["Si", 0.7507, 0.9966, 0.3534], ["Si", 0.7516, 0.4964, 0.3519], ["Ge", 0.0014, 0.2521, 0.3531], ["Ge", 0.9956, 0.7505, 0.3523], ["Ge", 0.497, 0.2492, 0.3544], ["Ge", 0.4998, 0.7552, 0.3526], ["Ge", 0.1264, 0.1236, 0.3074], ["Ge", 0.3736, 0.3764, 0.3074], ["Ge", 0.1264, 0.6236, 0.3074], ["Ge", 0.3736, 0.8764, 0.3074], ["Ge", 0.6264, 0.1236, 0.3074], ["Ge", 0.8736, 0.3764, 0.3074], ["Ge", 0.6264, 0.6236, 0.3074], ["Ge", 0.8736, 0.8764, 0.3074], ["Ge", 0.0014, 0.9986, 0.2625], ["Ge", 0.2486, 0.2514, 0.2625], ["Ge", 0.0014, 0.4986, 0.2625], ["Ge", 0.2486, 0.7514, 0.2625], ["Ge", 0.5014, 0.9986, 0.2625], ["Ge", 0.7486, 0.2514, 0.2625], ["Ge", 0.5014, 0.4986, 0.2625], ["Ge", 0.7486, 0.7514, 0.2625], ["Ge", 0.3736, 0.1236, 0.2186], ["Ge", 0.3736, 0.6236, 0.2186], ["Ge", 0.8736, 0.1236, 0.2186], ["Ge", 0.8736, 0.6236, 0.2186], ["Si", 0.1264, 0.3764, 0.2186], ["Si", 0.1264, 0.8764, 0.2186], ["Si", 0.6264, 0.3764, 0.2186], ["Si", 0.6264, 0.8764, 0.2186], ["Si", 0.2486, 0.9986, 0.1756], ["Si", 0.2486, 0.4986, 0.1756], ["Si", 0.7486, 0.9986, 0.1756], ["Si", 0.7486, 0.4986, 0.1756], ["Ge", 0.0014, 0.2514, 0.1756], ["Ge", 0.0014, 0.7514, 0.1756], ["Ge", 0.5014, 0.2514, 0.1756], ["Ge", 0.5014, 0.7514, 0.1756], ["Ge", 0.1264, 0.1236, 0.1317], ["Ge", 0.3736, 0.3764, 0.1317], ["Ge", 0.1264, 0.6236, 0.1317], ["Ge", 0.3736, 0.8764, 0.1317], ["Ge", 0.6264, 0.1236, 0.1317], ["Ge", 0.8736, 0.3764, 0.1317], ["Ge", 0.6264, 0.6236, 0.1317], ["Ge", 0.8736, 0.8764, 0.1317], ["Ge", 0.0052, 0.9972, 0.0852], ["Ge", 0.2497, 0.2509, 0.0852], ["Ge", 0.9954, 0.5027, 0.0884], ["Ge", 0.2522, 0.7507, 0.086], ["Ge", 0.4978, 0.0014, 0.0868], ["Ge", 0.7535, 0.2466, 0.088], ["Ge", 0.4985, 0.5022, 0.085], ["Ge", 0.745, 0.7536, 0.0849], ["Ge", 0.3744, 0.1221, 0.0389], ["Ge", 0.369, 0.6251, 0.0382], ["Ge", 0.8743, 0.1195, 0.0416], ["Ge", 0.8686, 0.6208, 0.0414], ["Si", 0.1225, 0.3844, 0.0458], ["Si", 0.1376, 0.8796, 0.0406], ["Si", 0.6343, 0.3764, 0.0461], ["Si", 0.6184, 0.8813, 0.0415], ["Si", 0.2723, 0.9829, 0.9931], ["Si", 0.2191, 0.5144, 0.9994], ["Si", 0.7295, 0.0156, 0.0001], ["Si", 0.7652, 0.473, 0.9998], ["Ge", 0.9857, 0.2738, 0.0025], ["Ge", 0.0218, 0.7315, 0.003], ["Ge", 0.5326, 0.2375, 0.0013], ["Ge", 0.4814, 0.7719, 0.9943], ["O", 0.8689, 0.3787, 0.9833], ["Sc", 0.2905, 0.9355, 0.7279], ["Sc", 0.0147, 0.9512, 0.772], ["O", 0.4381, 0.7891, 0.8738], ["Sc", 0.7742, 0.809, 0.7261], ["O", 0.0343, 0.2874, 0.7323], ["O", 0.9641, 0.1285, 0.6464], ["O", 0.1449, 0.5686, 0.7225], ["O", 0.0655, 0.2338, 0.5659], ["O", 0.5077, 0.3115, 0.6322], ["O", 0.7771, 0.2158, 0.7172], ["O", 0.1338, 0.6302, 0.4593], ["Mg", 0.9913, 0.6099, 0.6095], ["O", 0.4262, 0.4565, 0.889], ["O", 0.0891, 0.768, 0.6349], ["O", 0.2622, 0.4865, 0.5546], ["O", 0.9704, 0.0335, 0.7211], ["O", 0.3152, 0.2556, 0.5756], ["Sc", 0.0904, 0.8408, 0.5757], ["O", 0.4334, 0.2998, 0.799], ["Sc", 0.6075, 0.0097, 0.8492], ["O", 0.6649, 0.6987, 0.6901], ["Sc", 0.7638, 0.535, 0.6775], ["O", 0.4588, 0.9808, 0.7287], ["O", 0.118, 0.5114, 0.6394], ["O", 0.2181, 0.0556, 0.955], ["Mg", 0.8277, 0.8074, 0.8287], ["Mg", 0.6352, 0.1735, 0.9195], ["O", 0.6787, 0.4096, 0.7972], ["Sc", 0.5258, 0.4098, 0.7575], ["Sc", 0.6412, 0.2846, 0.6774], ["Sc", 0.4033, 0.3767, 0.5346], ["O", 0.2322, 0.7313, 0.5542], ["O", 0.9716, 0.7718, 0.9531], ["O", 0.9463, 0.9525, 0.5728], ["O", 0.6497, 0.1311, 0.9834], ["O", 0.7336, 0.1242, 0.8698], ["Mg", 0.2865, 0.0009, 0.6213], ["O", 0.4182, 0.0224, 0.8287], ["Mg", 0.0411, 0.2662, 0.7952], ["O", 0.9913, 0.2498, 0.871], ["Sc", 0.8377, 0.8658, 0.5317], ["O", 0.2727, 0.8392, 0.4746], ["Mg", 0.2081, 0.6568, 0.6671], ["O", 0.1799, 0.9842, 0.6758], ["Sc", 0.0134, 0.8855, 0.676], ["O", 0.0624, 0.0938, 0.8098], ["O", 0.9642, 0.7785, 0.8666], ["Mg", 0.6037, 0.7525, 0.894], ["O", 0.526, 0.0416, 0.9031], ["O", 0.123, 0.6149, 0.9819], ["O", 0.3114, 0.7543, 0.7175], ["Sc", 0.3706, 0.6274, 0.5807], ["Mg", 0.04, 0.659, 0.9131], ["O", 0.4033, 0.0954, 0.6509], ["Sc", 0.467, 0.1702, 0.5954], ["Sc", 0.9789, 0.6252, 0.7565], ["O", 0.9105, 0.497, 0.7128], ["Sc", 0.6448, 0.382, 0.5863], ["Sc", 0.3774, 0.9498, 0.8901], ["Sc", 0.7362, 0.7758, 0.6329], ["O", 0.2889, 0.2673, 0.4925], ["O", 0.276, 0.434, 0.9647], ["O", 0.6936, 0.5197, 0.9607], ["Sc", 0.9101, 0.3545, 0.9107], ["Sc", 0.8853, 0.3877, 0.5348], ["O", 0.4794, 0.9601, 0.4944], ["O", 0.2742, 0.1046, 0.7563], ["O", 0.02, 0.4748, 0.568], ["O", 0.7244, 0.3436, 0.8935], ["O", 0.9795, 0.5051, 0.8943], ["Mg", 0.3544, 0.3323, 0.9264], ["O", 0.2056, 0.9823, 0.5637], ["Sc", 0.0803, 0.427, 0.6944], ["Sc", 0.555, 0.0015, 0.6753], ["O", 0.7148, 0.7647, 0.5694], ["Sc", 0.1093, 0.5898, 0.5292], ["Sc", 0.9062, 0.1059, 0.8481], ["Mg", 0.1344, 0.7969, 0.8438], ["Mg", 0.4632, 0.6684, 0.6923], ["Mg", 0.6941, 0.167, 0.5245], ["O", 0.9932, 0.4732, 0.4888], ["O", 0.7963, 0.2802, 0.4853], ["O", 0.4268, 0.5434, 0.7348], ["Mg", 0.7041, 0.2695, 0.8327], ["O", 0.6237, 0.1236, 0.7965], ["O", 0.6297, 0.1313, 0.4599], ["O", 0.5104, 0.5108, 0.4899], ["O", 0.1069, 0.6609, 0.7984], ["O", 0.6717, 0.43, 0.7184], ["O", 0.7319, 0.4012, 0.6392], ["O", 0.1216, 0.1147, 0.4656], ["Mg", 0.752, 0.5568, 0.8174], ["O", 0.8547, 0.2303, 0.7983], ["O", 0.7442, 0.49, 0.5465], ["O", 0.6577, 0.6008, 0.8687], ["O", 0.3672, 0.6482, 0.6405], ["O", 0.8411, 0.8882, 0.6637], ["O", 0.7194, 0.8674, 0.8718], ["O", 0.7826, 0.9469, 0.9615], ["Mg", 0.8173, 0.0711, 0.677], ["Sc", 0.628, 0.6245, 0.536], ["O", 0.5516, 0.2613, 0.5471], ["Sc", 0.0878, 0.1546, 0.6922], ["O", 0.8036, 0.2506, 0.5669], ["O", 0.7978, 0.7027, 0.7804], ["O", 0.7047, 0.97, 0.7221], ["Sc", 0.8808, 0.8855, 0.9128], ["O", 0.5106, 0.5072, 0.5698], ["O", 0.0293, 0.2473, 0.9509], ["Sc", 0.581, 0.8991, 0.5678], ["Sc", 0.3595, 0.6262, 0.8729], ["Sc", 0.278, 0.6222, 0.7614], ["O", 0.339, 0.5556, 0.8178], ["O", 0.6631, 0.1203, 0.6494], ["O", 0.968, 0.7964, 0.7297], ["Sc", 0.6099, 0.4743, 0.9071], ["O", 0.5123, 0.2868, 0.9492], ["O", 0.7241, 0.73, 0.4904], ["O", 0.9377, 0.9307, 0.4809], ["O", 0.1863, 0.6551, 0.8797], ["O", 0.4302, 0.9952, 0.5756], ["O", 0.2072, 0.958, 0.8712], ["O", 0.3696, 0.8845, 0.9755], ["O", 0.156, 0.3844, 0.8159], ["O", 0.1845, 0.8932, 0.7849], ["O", 0.7145, 0.9958, 0.5402], ["O", 0.4934, 0.2583, 0.7192], ["O", 0.5374, 0.7135, 0.9491], ["Sc", 0.238, 0.0429, 0.8158], ["Sc", 0.1596, 0.3732, 0.5965], ["O", 0.1918, 0.2896, 0.6631], ["O", 0.9918, 0.7125, 0.5499], ["O", 0.4767, 0.7522, 0.5488], ["Mg", 0.3717, 0.2588, 0.6728], ["Sc", 0.1209, 0.1396, 0.9068], ["Sc", 0.932, 0.1319, 0.5862], ["Sc", 0.454, 0.134, 0.7683], ["Sc", 0.0677, 0.5213, 0.8376], ["Mg", 0.2028, 0.1546, 0.5394], ["O", 0.8438, 0.6373, 0.636], ["O", 0.9738, 0.0246, 0.8987], ["O", 0.9208, 0.4948, 0.7993], ["O", 0.8552, 0.9644, 0.8013], ["Sc", 0.7685, 0.0939, 0.7629], ["O", 0.5837, 0.8772, 0.6316], ["Sc", 0.3413, 0.8755, 0.5311], ["Sc", 0.3225, 0.3712, 0.8375], ["Sc", 0.8224, 0.3667, 0.7527], ["O", 0.2638, 0.2397, 0.8839]]}, "definitions": "The barrier for holes is the channel's valence edge less the insulator's, and that for electrons is the insulator's conduction edge less the channel's. By our own rule, the glass's valence edge passes over one filled level for every 20 anions, which in oxides usually puts it 0.2 to 0.7 eV under the highest, and with nitrogen can put it further. Its conduction edge passes over up to as many empty levels that are spread over fewer than ten atoms.", "run_times": ["r²SCAN and HSE06 on the channel's crystal in our DFT code (8 atoms): 227 s on 16 vCPUs (AMD EPYC).", "melt, quench and vibrations of the glass with PET-MAD, 6 runs (113 atoms): 2,331 to 2,720 s each on 4 vCPUs (AMD EPYC).", "r²SCAN relaxation of the glass in our DFT code, 6 runs (113 atoms): 90 to 636 s each on 16 vCPUs (AMD EPYC).", "levels of the glass in our DFT code, once with HSE06 and twice with dielectric-dependent PBE0, 6 runs (113 atoms): 336 to 521 s each on 16 vCPUs (AMD EPYC).", "melt and quench of the insulator on the channel with PET-MAD, 10 runs (238 atoms): 655 to 1,676 s each on 16 vCPUs (AMD EPYC, Intel Xeon).", "r²SCAN relaxation of the stack in our DFT code, 10 runs (238 atoms): 207 to 907 s each on 16 vCPUs (AMD EPYC, Intel Xeon)."]}